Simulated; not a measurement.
{"series": "Core levels after adsorption of compounds of W on bare β-Si₃N₄(0001)", "what_changes": "the ligands", "about": "These values are gathered from the members' own records, and the series may have further members that aren't given here. A pair of members is compared in the methods that have both. The methods disagree on it if two put it in opposite orders, each by more than any stated margin, and it's otherwise too close to tell if one is within that margin. Signs are counted likewise. A percentage is null where the mean size is within the margin. Agreement between methods doesn't show that they're right.", "quantities": [{"quantity": "W 4f7/2 binding energy from the clean face's vacuum level, in eV", "methods_and_checks": ["Plane-wave PAW DFT in VASP 6.6.1, as the difference of total energies with and without a core hole, corrected on a surface for the hole's periodic images. Each functional takes the same structure, which r²SCAN+rVV10 in our DFT code relaxed, mostly from a learned potential's proposal. Each element's binding energies are tied to one measured line, so the functionals' agreement on their size shows little, and it's their changes between members that test them. The runs have a frozen core, and on our test molecules r²SCAN's 2p shifts of Al, Si, P and S were on average 6 to 7% larger than all-electron PySCF's, by up to 0.6 eV, and some metals' were off by as large a share or more. A small shift whose initial- and final-state parts nearly cancel can be off by a larger one. A member with unlike atoms of an element gives the sort that its note names. Unless the quantity names an element, that atom can be of another element from one member to the next, as the one that binds comes first. Outside metals each face has its own zero, its vacuum level, so a change of binding energy between faces includes that of their potentials, and spectra wouldn't show it as it stands. Members can differ in their site and coverage, and their own records have the known errors."], "members": [{"member": "W(CO)6", "note": "4f7/2 of W in W(CO)6, bonded to 6 C; its sort is unchecked against measurements", "r²SCAN": 35.01, "HSE06": 34.73, "PBEsol": 35.07}, {"member": "W(NtBu)2(NMe2)2", "note": "4f7/2 of W in W(NtBu)2(NMe2)2, bonded to 4 N, and to 3 N of the surface; its own record has a doubt; its sort is unchecked against measurements. Its energy was slow to settle, probably as electrons drifted into a level that the hole pulls down, so every functional's value may include some or all of that transfer.", "r²SCAN": 40.05, "HSE06": 40.34, "PBEsol": 39.71}], "agreement": {"margin": 0.1, "all methods": {"on_each_member's_sign": {"agree": 2, "disagree": 0}, "on_each_pair's_order": {"agree": 1, "disagree": 0}}, "HSE06 against r²SCAN": {"on_each_member's_sign": {"agree": 2, "disagree": 0}, "on_each_pair's_order": {"agree": 1, "disagree": 0}, "mean_difference": 0.005, "mean_absolute_difference_as_percent_of_the_mean_size": 0.8, "mean_absolute_difference_in_changes_between_members_as_percent_of_their_mean_size": 11.3}, "PBEsol against r²SCAN": {"on_each_member's_sign": {"agree": 2, "disagree": 0}, "on_each_pair's_order": {"agree": 1, "disagree": 0}, "mean_difference": -0.14, "mean_absolute_difference_as_percent_of_the_mean_size": 0.5, "mean_absolute_difference_in_changes_between_members_as_percent_of_their_mean_size": 7.9}}}, {"quantity": "C 1s binding energy from the clean face's vacuum level, in eV", "methods_and_checks": ["Plane-wave PAW DFT in VASP 6.6.1, as the difference of total energies with and without a core hole, corrected on a surface for the hole's periodic images. Each functional takes the same structure, which r²SCAN+rVV10 in our DFT code relaxed, mostly from a learned potential's proposal. Each element's binding energies are tied to one measured line, so the functionals' agreement on their size shows little, and it's their changes between members that test them. The runs have a frozen core, and on our test molecules r²SCAN's 2p shifts of Al, Si, P and S were on average 6 to 7% larger than all-electron PySCF's, by up to 0.6 eV, and some metals' were off by as large a share or more. A small shift whose initial- and final-state parts nearly cancel can be off by a larger one. A member with unlike atoms of an element gives the sort that its note names. Unless the quantity names an element, that atom can be of another element from one member to the next, as the one that binds comes first. Outside metals each face has its own zero, its vacuum level, so a change of binding energy between faces includes that of their potentials, and spectra wouldn't show it as it stands. Members can differ in their site and coverage, and their own records have the known errors."], "members": [{"member": "W(CO)6", "note": "1s of C in W(CO)6, bonded to O and W, and to N of the surface; its own record has a doubt; its sort is unchecked against measurements. Its energy was slow to settle, probably as electrons drifted into a level that the hole pulls down, so every functional's value may include some or all of that transfer.", "r²SCAN": 290.81, "HSE06": 290.98, "PBEsol": 290.99}, {"member": "W(NtBu)2(NMe2)2", "note": "1s of C in W(NtBu)2(NMe2)2, bonded to 3 H and N; its own record has a doubt; its sort is unchecked against measurements", "r²SCAN": 291.04, "HSE06": 291.06, "PBEsol": 290.99}], "agreement": {"margin": 0.1, "all methods": {"on_each_member's_sign": {"agree": 2, "disagree": 0}, "on_each_pair's_order": {"agree": 0, "disagree": 0, "too_close_to_tell": 1}}, "HSE06 against r²SCAN": {"on_each_member's_sign": {"agree": 2, "disagree": 0}, "on_each_pair's_order": {"agree": 0, "disagree": 0, "too_close_to_tell": 1}, "mean_difference": 0.095, "mean_absolute_difference_as_percent_of_the_mean_size": 0.0, "mean_absolute_difference_in_changes_between_members_as_percent_of_their_mean_size": 65.2}, "PBEsol against r²SCAN": {"on_each_member's_sign": {"agree": 2, "disagree": 0}, "on_each_pair's_order": {"agree": 0, "disagree": 0, "too_close_to_tell": 1}, "mean_difference": 0.065, "mean_absolute_difference_as_percent_of_the_mean_size": 0.0, "mean_absolute_difference_in_changes_between_members_as_percent_of_their_mean_size": 100.0}}}, {"quantity": "shift from the substrate's own line, of a surface atom that the species has changed, in eV", "methods_and_checks": ["Plane-wave PAW DFT in VASP 6.6.1, as the difference of total energies with and without a core hole, corrected on a surface for the hole's periodic images. Each functional takes the same structure, which r²SCAN+rVV10 in our DFT code relaxed, mostly from a learned potential's proposal. Each element's binding energies are tied to one measured line, so the functionals' agreement on their size shows little, and it's their changes between members that test them. The runs have a frozen core, and on our test molecules r²SCAN's 2p shifts of Al, Si, P and S were on average 6 to 7% larger than all-electron PySCF's, by up to 0.6 eV, and some metals' were off by as large a share or more. A small shift whose initial- and final-state parts nearly cancel can be off by a larger one. A member with unlike atoms of an element gives the sort that its note names. Unless the quantity names an element, that atom can be of another element from one member to the next, as the one that binds comes first. Outside metals each face has its own zero, its vacuum level, so a change of binding energy between faces includes that of their potentials, and spectra wouldn't show it as it stands. Members can differ in their site and coverage, and their own records have the known errors."], "members": [{"member": "W(CO)6", "note": "2p3/2 of surface Si bonded to 3 N, and to O of the species; its sort is unchecked against measurements", "r²SCAN": 0.65, "HSE06": 0.67, "PBEsol": 0.61}, {"member": "W(NtBu)2(NMe2)2", "note": "2p3/2 of surface Si bonded to 3 N, and to N of the species; its own record has a doubt; its sort is unchecked against measurements", "r²SCAN": 0.14, "HSE06": 0.18, "PBEsol": 0.14}], "agreement": {"margin": 0.1, "all methods": {"on_each_member's_sign": {"agree": 2, "disagree": 0}, "on_each_pair's_order": {"agree": 1, "disagree": 0}}, "HSE06 against r²SCAN": {"on_each_member's_sign": {"agree": 2, "disagree": 0}, "on_each_pair's_order": {"agree": 1, "disagree": 0}, "mean_difference": 0.03, "mean_absolute_difference_as_percent_of_the_mean_size": 7.6, "mean_absolute_difference_in_changes_between_members_as_percent_of_their_mean_size": 3.9}, "PBEsol against r²SCAN": {"on_each_member's_sign": {"agree": 2, "disagree": 0}, "on_each_pair's_order": {"agree": 1, "disagree": 0}, "mean_difference": -0.02, "mean_absolute_difference_as_percent_of_the_mean_size": 5.1, "mean_absolute_difference_in_changes_between_members_as_percent_of_their_mean_size": 7.8}}}]}